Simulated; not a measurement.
{"formula": "Gd2GeO5", "space_group": "C2/c", "property": "Bader charges", "method": {"name": "r²SCAN, with Bader's analysis of the density", "program": "our DFT code", "known_error": "In our tests on over 100 crystals, our DFT code's and VASP's mean charges of an element differed by 0.01 e in the median, and by about 0.3 e at most, in perchlorates, where our DFT code's match a calculation with all the electrons."}, "notes": ["A Bader charge is not an oxidation state: in a salt it's usually smaller, and in an alloy it also counts how the atoms share the space.", "Our own script averages the atoms' charges, and gives any maximum of the density on a bond between two like atoms of a non-metal or metalloid to those atoms.", "The remaining notes are on the crystal's structure and ground state.", "The gap in r²SCAN is typically 20 to 30% too narrow, by our tests.", "r²SCAN can choose the wrong magnetic order, or give one to a crystal that really has none."], "values": {"mean_charges_e": {"Gd": 2.2, "Ge": 2.44, "O": -1.37}, "mean_basin_volumes_Å3": {"Gd": 15.0, "Ge": 8.0, "O": 15.8}}, "structure": {"cell": {"a": 15.022, "b": 6.914, "c": 10.613, "beta": 121.88}, "sites": [["Gd", "8f", 0.0351, 0.2434, 0.4636], ["Gd", "8f", 0.1381, 0.1296, 0.8358], ["Ge", "8f", 0.1839, 0.4064, 0.3095], ["O", "8f", 0.0171, 0.0965, 0.8978], ["O", "8f", 0.0848, 0.4987, 0.6388], ["O", "8f", 0.1163, 0.2036, 0.3199], ["O", "8f", 0.198, 0.1513, 0.674], ["O", "8f", 0.203, 0.4299, 0.9473]], "relaxed_in": "r²SCAN", "starting_structure": "a calculated one from the Open Quantum Materials Database"}, "ground_state": {"method": "r²SCAN", "program": "our DFT code", "energy_above_hull_meV_per_atom": 0, "magnetic_order": "antiferromagnetic"}, "run_times": {"this_property": ["Our DFT code, r²SCAN single point with Bader charges (32 atoms, 100 k-points, spin-polarised): 3.1 min on 16 vCPUs (AMD EPYC)."]}}